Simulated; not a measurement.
{"formula": "CrSn2F6", "space_group": "C2/c", "property": "refractive index and optical absorption", "method": {"name": "r²SCAN+U+rVV10 by independent particles, moved to HSE06's gap, without excitons, local fields, phonons or spin–orbit coupling", "program": "dft", "known_error": "We have no test on magnets, and in our tests on 54 other crystals with direct gaps over 1.2 eV, it missed the refractive index measured below the gap by 3% on average."}, "notes": ["In a magnet one shift for all transitions is crude, and those within an ion's own shell, which colour many such crystals, are missing.", "The onsets share the error of HSE06's gap. In our tests on 44 magnetic insulators of 3d metals, HSE06 missed the measured gap, mostly an edge of absorption, by 0.7 eV on average, and was usually too wide.", "The remaining notes are on the crystal's structure and ground state.", "In our tests on five chlorides and bromides, the gap in r²SCAN with a U was up to 1.5 eV too narrow. We have tested no fluoride, whose gap may be several eV too narrow.", "r²SCAN+U+rVV10 can choose the wrong magnetic order, or give one to a crystal that really has none."], "caution": "The crystal's structure or ground state is in some doubt; see the notes after the results.", "structure": {"cell": {"a": 9.343, "b": 11.368, "c": 5.104, "beta": 104.04}, "sites": [["Cr", "4e", 0, 0.0881, 0.25], ["Sn", "8f", 0.1514, 0.3778, 0.0975], ["F", "8f", 0.1121, 0.3264, 0.4668], ["F", "8f", 0.1288, 0.0616, 0.6109], ["F", "8f", 0.1439, 0.1913, 0.0618]], "relaxed_in": "r²SCAN+U+rVV10 (U = 1 eV on Cr)", "starting_structure": "a calculated one from the Alexandria database"}, "values": {"refractive_index_at_long_wavelengths": 1.83, "electronic_permittivity": 3.35, "refractive_index_at_589_nm": 1.88, "refractive_index_at_589_nm_by_polarisation": {"along b": 1.85, "along a": 1.89, "perpendicular to the ab plane": 1.91}, "birefringence_at_long_wavelengths": 0.048, "birefringence_at_589_nm": 0.056, "abbe_number": 21, "onset_of_direct_absorption_at_1_per_μm_eV": 3.21, "onset_above_band_gap_eV": 0.06, "onset_of_direct_absorption_at_10_per_μm_eV": 5.14, "direct_absorption_at_589_nm_per_μm": 0, "efficiency_of_an_ideal_solar_cell_0.5_μm_thick_by_direct_absorption_percent": 2.3}, "ground_state": {"method": "r²SCAN+U+rVV10", "program": "dft", "energy_above_hull_meV_per_atom": 127, "magnetic_order": "ferromagnetic", "kind_of_order_is_decided_in_this_method": false}, "notes_on_the_results": {"notes": ["Every transition is moved up by 1.35 eV, which makes the least direct gap 3.15 eV, as in HSE06. That is also its band gap.", "The transition across r²SCAN+U+rVV10's least direct gap, at Γ, is weak: its Kane energy 2|p|²/m is 0.07 eV, as a mean over polarisations. The first transition at that point whose mean Kane energy is 1 eV or more lies 1.99 eV higher.", "Some polarisation reaches 1 per μm at 3.17 eV, and at 3.35 eV all of them do, a spread of 0.18 eV. The first polarisation lies at 35° from c and the last along b, 90° apart.", "Up to 10 eV, the mean ε₂, smoothed by 0.1 eV, has peaks of 0.26 at 3.4 eV, 0.50 at 4.1 eV, 0.60 at 4.7 eV and 5.4 at 5.9 eV.", "Sunlight (AM1.5G) offers 1.2 mA/cm² above the band gap of 3.15 eV, of which a film 500 nm thick on a mirror, with no reflection at its front, absorbs 0.9. With only the radiative loss of a perfect absorber with that gap, a film's efficiency would be 2.3%.", "The remaining notes are on the crystal's structure and ground state.", "The crystal's relaxation moved far from the starting structure.", "The crystal's strongest bonds, judged by their lengths, formed chains before its relaxation, and now form a three-dimensional network.", "The magnetic order is undecided, since the lowest states are too close to rank with confidence.", "The gap depends on the order: in r²SCAN+U+rVV10 and on the same k-points, another state, with opposed spins and no net moment, has a gap that is 0.06 eV wider."]}, "run_times": {"this_property": ["HSE06 single point with band energies (18 atoms, 36 k-points, bands at 9 k-points, spin-polarised): 54 s on 16 vCPUs (AMD EPYC).", "r²SCAN+U+rVV10 single point with independent-particle optics (18 atoms, 144 k-points, 72-point k-mesh for the optics, 154 bands, k·p interpolation between the k-points, spin-polarised): 54 s on 16 vCPUs (AMD EPYC).", "r²SCAN+U+rVV10 single point with independent-particle optics (18 atoms, 144 k-points, 1 k-point for the optics, 37 empty bands, spin-polarised): 46 s on 16 vCPUs (AMD EPYC).", "Together these used 41 vCPU-minutes."]}}